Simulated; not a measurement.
{"formula": "Ca2Ir2Al", "space_group": "Immm", "property": "electric field gradients and quadrupole couplings", "method": {"name": "r²SCAN", "program": "dft", "known_error": "These runs use's own PAW data, which differ from the ground state's."}, "notes": ["The gradients are for atoms at rest. Vzz is the tensor's principal value of largest size. A coupling is the size of eQVzz/h, for the isotope's tabulated quadrupole moment Q (Stone, IAEA, INDC(NDS)-0833, 2021).", "Spin–orbit coupling is left out, which can move the gradients at and beside Ir. In our tests it moved some heavy elements' by next to nothing, and Bi's in Bi₂Se₃ by over half."], "caution": "Some of these results are doubtful; see the notes after them.", "structure": {"cell": {"a": 3.966, "b": 5.694, "c": 9.042}, "sites": [["Ca", "4i", 0, 0, 0.2961], ["Ir", "4g", 0, 0.2717, 0], ["Al", "2b", 0, 0.5, 0.5]], "relaxed_in": "r²SCAN", "starting_structure": "a calculated one from the Open Quantum Materials Database"}, "values": {"sites": {"Ca": {"Vzz_1e21_V_per_m2": -4.01, "asymmetry": 0.47, "isotope": "43Ca", "quadrupole_coupling_size_MHz": 3.96, "highest_NQR_line_MHz": 0.829}, "Ir": {"Vzz_1e21_V_per_m2": -34.5, "asymmetry": 0.27, "Vzz_axis": "along b (towards a neighbouring Ir)", "isotope": "191Ir", "quadrupole_coupling_size_MHz": 682, "highest_NQR_line_MHz": 345}, "Al": {"Vzz_1e21_V_per_m2": 5.15, "asymmetry": 0.44, "isotope": "27Al", "quadrupole_coupling_size_MHz": 18.3, "highest_NQR_line_MHz": 5.29}}}, "ground_state": {"method": "r²SCAN", "program": "dft", "energy_above_hull_meV_per_atom": 0, "magnetic_order": "none"}, "notes_on_the_results": {"notes": ["By Löwdin's projections in the DFT code, Ir's d orbitals hold 8.25 electrons, and dxy + dx²−y² − (dxz + dyz)/2 − dz² is +0.21, with z along the axis of Vzz. These counts move charge from anions to cations, so they compare only between sites with like neighbours, and to about 0.03 electron. A positive imbalance makes Vzz more positive, but uneven p orbitals, which aren't counted, often outweigh it.", "The gradient at Ir is less sure than the known error says.", "At Ca and Al, a coarser mesh of k-points may change the gradient by up to a quarter, or by 0.04 × 10²¹ V/m² where it is small.", "The remaining notes are on the crystal's structure and ground state.", "Spin–orbit coupling takes the ground state's density of states at the Fermi level from 0.33 to 0.42 per eV per atom."]}, "run_times": {"this_property": ["r²SCAN single point with electric field gradients (5 atoms, 3,969 k-points): 1.7 min on 4 vCPUs (Intel Xeon).", "r²SCAN single point with electric field gradients on a coarser k-mesh as a check (5 atoms, 1,944 k-points): 52 s on 4 vCPUs (Intel Xeon).", "r²SCAN single point (5 atoms, 960 k-points): 17 s on 4 vCPUs (AMD EPYC).", "Together these used 12 vCPU-minutes."]}}